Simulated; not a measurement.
{"title": "As in place of Si, by its depth in H-covered Si(001)-2×1, strained by −3.0% in its plane", "sort": "surface segregation", "process": "epitaxy on Si from the vapour, or its doping, pretreatment or contamination", "equation": "As (deep) + Si (shallow) → As (shallow) + Si (deep)", "surface": "H-covered Si(001)-2×1, strained by −3.0% in its plane: rows of dimers, eight to a cell. Each dangling bond bears H.", "series": [{"series": "surface segregation, as the strain changes (dopant: As; crystal: Si; face: (001)-2×1; cover: H)", "what_changes": "the strain", "here": "strained by −3.0% in its plane"}, {"series": "surface segregation, as the dopant changes (crystal: Si; face: (001)-2×1; cover: H; strain: strained by −3.0% in its plane)", "what_changes": "the dopant", "here": "As"}, {"series": "surface segregation, as the cover changes (dopant: As; crystal: Si; face: (001)-2×1; strain: strained by −3.0% in its plane)", "what_changes": "the cover", "here": "H"}], "method": {"slab": "The slab has 14 atomic layers, and was built, before its strain, at the bulk's r²SCAN+rVV10 lattice constants. Its lowest two layers are held, as is the underside's ending of H. The top's reconstruction and cover were chosen, and weren't tested against others. The dopant was relaxed from the lattice's sites. No other form, such as an interstitial, was searched for. For this record DFT relaxed all but the 64 held atoms of the slab's 272 (Si₂₂₃AsH₄₈), in a periodic cell of 14.91 by 14.91 Å at 90° (2.22 nm²) that is 32.5 Å high.", "dft": "Plane-wave PAW DFT in our DFT code, with a cutoff of 510 eV (around which the plane waves fade out), the single k-point (0.25, 0.25), Gaussian smearing of 0.02 eV and a dipole correction. Each gas is one molecule in a box, at the same cutoff. Structures were converged on r²SCAN+rVV10's own forces, to 0.03 eV/Å unless a doubt says otherwise, by our optimiser, in which a learned potential only chooses the next point. Each energy is then a single point with a search for lower electronic states, magnetic ones included. The values in HSE06-D3(BJ), rev-vdW-DF2 and RPBE are such single points on r²SCAN+rVV10's structures, and not those methods' own minima or saddles. RPBE has no dispersion term, so can put a state that dispersion binds, as it does a large adsorbed molecule, far too high.", "search": "Each slab was relaxed by DFT from the built lattice, with no search for rebuilt forms, so a lower form may exist."}, "known_errors": ["This sort of step missed our check against measurements. Against 6 measured segregation enthalpies on Si(001) and Ge(001), r²SCAN+rVV10 was off by 0.29 eV on average (53% of their mean size), and too low in 4. On the same structures the error was 0.30 eV (53%) in HSE06-D3(BJ), 0.26 eV (47%) in rev-vdW-DF2, 0.28 eV (51%) in RPBE. Of 9 differences over 0.3 eV between those cases, r²SCAN+rVV10 had the right sign in 8, and was off by 0.39 eV (72%) on average. The references are all one laboratory's, from growth that may not have reached equilibrium, and no compound was checked.", "On our structures, mostly of non-metals, VASP's single points repeated 133 of r²SCAN+rVV10's barriers to 0.008 eV on average (1% of their mean size), and 159 reaction energies to 0.012 eV (1%). A finer k-mesh moved such values by under 0.01 eV on average (under 1%), and by 0.17 eV at most.", "Segregation energies can depend more on the k-mesh than that average, where the dopant gives a carrier. A dopant can also give its carrier to the surface's own states, and its energy then needn't have levelled off by the deep reference's layer.", "Energies are electronic ones, extrapolated to no smearing, with no zero-point, thermal or entropy terms and no spin–orbit coupling. They hold for this slab and coverage, and the slab's size wasn't varied for this case."], "values": [{"quantity": "segregation energy to the top atomic layer", "definition": "The neutral slab's energy with the As atom there, less that with it in the ninth atomic layer, so it's negative where the shallower site is favoured. There is one As atom to 222 Å² of the face, so neither state is the dilute bulk's. In a covered site the As atom starts bonded to that site's H.", "eV": {"r²SCAN+rVV10": 0.46, "HSE06-D3(BJ)": 0.47, "rev-vdW-DF2": 0.43, "RPBE": 0.43}, "agreement": "The slab's 3 methods with dispersion agree on the sign, and span 0.04 eV, or 9% of r²SCAN+rVV10's value. RPBE, without dispersion, has the same sign as r²SCAN+rVV10."}, {"quantity": "segregation energy to the second atomic layer", "definition": "As for the value before, at this site.", "eV": {"r²SCAN+rVV10": 0.06, "HSE06-D3(BJ)": 0.08, "rev-vdW-DF2": 0.04, "RPBE": 0.05}, "agreement": "The slab's 3 methods with dispersion agree on the sign, and span 0.04 eV. RPBE, without dispersion, has the same sign as r²SCAN+rVV10."}, {"quantity": "segregation energy to the third atomic layer (between the dimer rows)", "definition": "As for the value before, at this site.", "eV": {"r²SCAN+rVV10": 0.2, "HSE06-D3(BJ)": 0.22, "rev-vdW-DF2": 0.18, "RPBE": 0.17}, "agreement": "The slab's 3 methods with dispersion agree on the sign, and span 0.04 eV, or 20% of r²SCAN+rVV10's value. RPBE, without dispersion, has the same sign as r²SCAN+rVV10."}, {"quantity": "segregation energy to the third atomic layer (under a dimer row)", "definition": "As for the value before, at this site.", "eV": {"r²SCAN+rVV10": -0.01, "HSE06-D3(BJ)": 0.0, "rev-vdW-DF2": -0.01, "RPBE": 0.0}, "agreement": "The slab's 3 methods with dispersion span 0.01 eV."}, {"quantity": "segregation energy to the fourth atomic layer (between the dimer rows)", "definition": "As for the value before, at this site.", "eV": {"r²SCAN+rVV10": 0.1, "HSE06-D3(BJ)": 0.11, "rev-vdW-DF2": 0.08, "RPBE": 0.08}, "agreement": "The slab's 3 methods with dispersion agree on the sign, and span 0.03 eV. RPBE, without dispersion, has the same sign as r²SCAN+rVV10."}, {"quantity": "segregation energy to the fourth atomic layer (under a dimer row)", "definition": "As for the value before, at this site.", "eV": {"r²SCAN+rVV10": 0.0, "HSE06-D3(BJ)": 0.0, "rev-vdW-DF2": 0.01, "RPBE": 0.01}, "agreement": "The slab's 3 methods with dispersion span 0.01 eV."}, {"quantity": "segregation energy to the sixth atomic layer", "definition": "As for the value before, at this site.", "eV": {"r²SCAN+rVV10": 0.02, "HSE06-D3(BJ)": 0.02, "rev-vdW-DF2": 0.01, "RPBE": 0.01}, "agreement": "The slab's 3 methods with dispersion agree on the sign, and span 0.01 eV."}, {"quantity": "segregation energy to the top atomic layer, with that site's H gone to the gas as ½ H₂", "definition": "The energy of the slab with a bare As atom in its top layer and of half a H₂ molecule, less that of the wholly covered slab with the As atom in the ninth atomic layer.", "eV": {"r²SCAN+rVV10": -0.83, "HSE06-D3(BJ)": -0.88, "rev-vdW-DF2": -0.84, "RPBE": -0.94}, "agreement": "The slab's 3 methods with dispersion agree on the sign, and span 0.05 eV, or 6% of r²SCAN+rVV10's value. RPBE, without dispersion, has the same sign as r²SCAN+rVV10."}], "notes": ["HSE06-D3(BJ)'s values are less sure, since the program warned of the state “As in the top atomic layer”, the state “As in the second atomic layer”, the state “As in the third atomic layer (between the dimer rows)”, the state “As in the third atomic layer (under a dimer row)”, the state “As in the fourth atomic layer (between the dimer rows)”, the state “As in the fourth atomic layer (under a dimer row)”, the state “As in the sixth atomic layer” and the state “As in the ninth atomic layer” (gap may close).", "In HSE06-D3(BJ) the atoms' moments differ much from r²SCAN+rVV10's in the state “As in the top atomic layer”, the state “As in the second atomic layer”, the state “As in the third atomic layer (under a dimer row)”, the state “As in the fourth atomic layer (under a dimer row)”, the state “As in the sixth atomic layer” and the state “As in the ninth atomic layer”."], "states": {"about": "All of these are r²SCAN+rVV10's, unless a key names another method. An atom's number is its place in the cell, and a bonded neighbour is any atom within about 1.3 times the sum of the covalent radii, which at a saddle can be a mere contact. Bader's charges are left out where their basins were doubtful, and on a slab with covalent bonds between like atoms, where their signs can mislead. Löwdin's are on another scale, and are too positive by the electrons that their orbitals miss, as their mean shows. A slab's gap and edges are those of the whole thin slab at its k-points, surface states and underside included, so they aren't the material's own. Those points omit Γ, so they can overstate even the slab's gap, and serve only to compare states. Where a molecule has no bound empty level, its LUMO is a state of its box. The dipole is the whole cell's, and is positive where its positive end is on top.", "each": [{"state": "As in the top atomic layer", "formula": "Si₂₂₃AsH₄₈", "forms_relaxed_by_dft": 1, "bonded_neighbours_Å": {"As11": "H271 1.51, Si23 2.38, Si27 2.38, Si12 2.44"}, "loewdin_charges_e": {"As11": 0.15, "mean of all atoms": 0.04}, "gap_eV": {"r²SCAN+rVV10": 0.0, "HSE06-D3(BJ)": 0.08}, "dipole_e_Å": 0.88, "positions_Å": "As11 8.14 7.46 24.80; Si12 10.58 7.45 24.87; Si23 7.55 5.50 23.59; Si27 7.54 9.41 23.59; H271 7.57 7.45 26.20"}, {"state": "As in the second atomic layer", "formula": "Si₂₂₃AsH₄₈", "forms_relaxed_by_dft": 1, "bonded_neighbours_Å": {"As23": "Si39 2.37, Si11 2.38, Si7 2.38, Si38 2.41"}, "loewdin_charges_e": {"As23": 0.02, "mean of all atoms": 0.04}, "gap_eV": {"r²SCAN+rVV10": 0.0, "HSE06-D3(BJ)": 0.08}, "dipole_e_Å": 0.74, "positions_Å": "Si7 8.16 3.70 24.92; Si11 8.15 7.48 24.91; As23 7.56 5.59 23.61; Si38 5.52 5.60 22.31; Si39 9.39 5.59 22.10"}, {"state": "As in the third atomic layer (between the dimer rows)", "formula": "Si₂₂₃AsH₄₈", "forms_relaxed_by_dft": 1, "bonded_neighbours_Å": {"As38": "Si22 2.40, Si23 2.40, Si54 2.42, Si58 2.42"}, "loewdin_charges_e": {"As38": 0.05, "mean of all atoms": 0.04}, "gap_eV": {"r²SCAN+rVV10": 0.02, "HSE06-D3(BJ)": 0.1}, "dipole_e_Å": 0.59, "positions_Å": "Si22 3.58 5.59 23.69; Si23 7.60 5.59 23.69; As38 5.59 5.59 22.38; Si54 5.60 3.67 20.92; Si58 5.59 7.52 20.92"}, {"state": "As in the third atomic layer (under a dimer row)", "formula": "Si₂₂₃AsH₄₈", "forms_relaxed_by_dft": 1, "bonded_neighbours_Å": {"As39": "Si55 2.37, Si59 2.37, Si23 2.38, Si24 2.38"}, "loewdin_charges_e": {"As39": 0.04, "mean of all atoms": 0.04}, "gap_eV": {"r²SCAN+rVV10": 0.0, "HSE06-D3(BJ)": 0.08}, "dipole_e_Å": 0.66, "positions_Å": "Si23 7.52 5.60 23.68; Si24 11.13 5.59 23.68; As39 9.32 5.59 22.12; Si55 9.32 3.67 20.75; Si59 9.32 7.52 20.75"}, {"state": "As in the fourth atomic layer (between the dimer rows)", "formula": "Si₂₂₃AsH₄₈", "forms_relaxed_by_dft": 1, "bonded_neighbours_Å": {"As58": "Si42 2.41, Si38 2.41, Si74 2.41, Si75 2.41"}, "loewdin_charges_e": {"As58": 0.04, "mean of all atoms": 0.04}, "gap_eV": {"r²SCAN+rVV10": 0.0, "HSE06-D3(BJ)": 0.09}, "dipole_e_Å": 0.58, "positions_Å": "Si38 5.59 5.54 22.43; Si42 5.59 9.37 22.43; As58 5.59 7.46 20.96; Si74 3.72 7.46 19.45; Si75 7.47 7.45 19.45"}, {"state": "As in the fourth atomic layer (under a dimer row)", "formula": "Si₂₂₃AsH₄₈", "forms_relaxed_by_dft": 1, "bonded_neighbours_Å": {"As59": "Si43 2.36, Si39 2.36, Si76 2.38, Si75 2.38"}, "loewdin_charges_e": {"As59": 0.05, "mean of all atoms": 0.04}, "gap_eV": {"r²SCAN+rVV10": 0.0, "HSE06-D3(BJ)": 0.08}, "dipole_e_Å": 0.59, "positions_Å": "Si39 9.32 5.54 22.18; Si43 9.32 9.37 22.18; As59 9.32 7.46 20.79; Si75 7.35 7.46 19.46; Si76 11.29 7.46 19.46"}, {"state": "As in the sixth atomic layer", "formula": "Si₂₂₃AsH₄₈", "forms_relaxed_by_dft": 1, "bonded_neighbours_Å": {"As87": "Si102 2.38, Si71 2.39, Si75 2.39, Si103 2.40"}, "loewdin_charges_e": {"As87": 0.05, "mean of all atoms": 0.04}, "gap_eV": {"r²SCAN+rVV10": 0.0, "HSE06-D3(BJ)": 0.08}, "dipole_e_Å": 0.41, "positions_Å": "Si71 7.42 3.68 19.53; Si75 7.41 7.51 19.53; As87 7.43 5.59 18.11; Si102 5.54 5.60 16.66; Si103 9.37 5.59 16.71"}, {"state": "As in the ninth atomic layer", "formula": "Si₂₂₃AsH₄₈", "forms_relaxed_by_dft": 1, "bonded_neighbours_Å": {"As139": "Si122 2.39, Si151 2.39, Si155 2.39, Si123 2.40"}, "loewdin_charges_e": {"As139": 0.04, "mean of all atoms": 0.04}, "gap_eV": {"r²SCAN+rVV10": 0.0, "HSE06-D3(BJ)": 0.09}, "dipole_e_Å": 0.19, "positions_Å": "Si122 5.54 7.46 15.35; Si123 9.38 7.45 15.39; As139 7.47 7.46 13.94; Si151 7.47 5.54 12.52; Si155 7.46 9.38 12.51"}, {"state": "As in the top atomic layer, without that site's H", "formula": "Si₂₂₃AsH₄₇", "forms_relaxed_by_dft": 1, "bonded_neighbours_Å": {"As11": "Si23 2.38, Si27 2.38, Si12 2.45"}, "loewdin_charges_e": {"As11": -0.13, "mean of all atoms": 0.04}, "gap_eV": {"r²SCAN+rVV10": 1.13, "HSE06-D3(BJ)": 1.56}, "band_edges_from_the_vacuum_eV": {"r²SCAN+rVV10": {"highest_filled": -4.92, "lowest_empty": -3.79}, "HSE06-D3(BJ)": {"highest_filled": -5.15, "lowest_empty": -3.6}}, "dipole_e_Å": 0.21, "positions_Å": "As11 7.99 7.46 25.14; Si12 10.42 7.46 24.89; Si23 7.58 5.64 23.65; Si27 7.58 9.27 23.65"}, {"state": "H₂ in the gas", "formula": "H₂", "bonded_neighbours_Å": {"H1": "H2 0.74"}, "loewdin_charges_e": {"H1": 0.04, "mean of all atoms": 0.04}, "homo_lumo_gap_eV": {"r²SCAN+rVV10": 10.91, "HSE06-D3(BJ)": 11.48}}]}, "run_times": ["a run of our DFT code that needed more memory, 8 runs (272 atoms): 474 to 1,374 s each on 16 vCPUs (AMD EPYC, Intel Xeon).", "r²SCAN+rVV10 relaxation in our DFT code, with the learned potential PET-MAD choosing the steps, 8 runs (272 atoms): 249 to 552 s each on 32 vCPUs (AMD EPYC, Intel Xeon).", "r²SCAN+rVV10 single point in our DFT code, with a search for lower electronic states, 9 runs (271 to 272 atoms): 236 to 530 s each on 16 vCPUs (AMD EPYC).", "r²SCAN+rVV10 relaxation in our DFT code, with the learned potential PET-MAD choosing the steps (271 atoms): 123 s on 16 vCPUs (AMD EPYC).", "r²SCAN+rVV10 relaxation of a molecule in our DFT code, with the learned potential PET-MAD choosing the steps (2 atoms): 15 s on 8 vCPUs (AMD EPYC).", "r²SCAN+rVV10 single point of a molecule in our DFT code, with a search for lower electronic states (2 atoms): 18 s on 8 vCPUs (AMD EPYC).", "rev-vdW-DF2 single point in our DFT code, with a search for lower electronic states, 9 runs (271 to 272 atoms): 111 to 401 s each on 16 vCPUs (AMD EPYC, Intel Xeon).", "RPBE single point in our DFT code, with a search for lower electronic states, 9 runs (271 to 272 atoms): 100 to 295 s each on 16 vCPUs (AMD EPYC).", "HSE06-D3(BJ) single point in our DFT code, with a search for lower electronic states, 9 runs (271 to 272 atoms): 32 to 42 s each on one H200.", "rev-vdW-DF2 single point of a molecule in our DFT code, with a search for lower electronic states (2 atoms): 9 s on 8 vCPUs (AMD EPYC).", "RPBE single point of a molecule in our DFT code, with a search for lower electronic states (2 atoms): 6 s on 8 vCPUs (AMD EPYC).", "HSE06-D3(BJ) single point of a molecule in our DFT code, with a search for lower electronic states (2 atoms): 9 s on 8 vCPUs (AMD EPYC).", "ωB97M-V single point of a molecule in our DFT code, with a search for lower electronic states (2 atoms): 22 s on 8 vCPUs (AMD EPYC)."]}